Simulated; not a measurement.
{"formula": "InSb", "space_group": "F-43m", "property": "the elastic constants, and the bulk, shear and Young's moduli", "method": {"name": "small strains, starting from the crystal as relaxed in vdW-DF-cx", "program": "VASP 6.6.1", "run_in": "vdW-DF-cx", "as_run": ["VASP strained the relaxed crystal, in vdW-DF-cx."], "in_general": "The cell is strained slightly along each independent direction, its atoms are relaxed, and the elastic constants are read from the stresses, in the ground state's own method and magnetic order. The moduli are Hill's means for a dense polycrystal at 0 K. They say how a perfect crystal gives at first, and nothing of when it yields or breaks. Our DFT code, VASP or ABINIT gives the forces and stresses, and our own scripts fit the constants to them. Outside our DFT code they also relax the atoms, and they correct VASP's stress for its cutoff."}, "notes": ["VASP strained the relaxed crystal, in vdW-DF-cx."], "values": {"bulk_modulus_in_GPa": 42, "shear_modulus_in_GPa": 20, "Young's_modulus_in_GPa": 51}, "structure": {"cell": {"a": 6.535}, "sites": [["In", "4a", 0, 0, 0], ["Sb", "4c", 0.25, 0.25, 0.25]], "relaxed_in": "vdW-DF-cx", "starting_structure": "a measured one from the Crystallography Open Database"}, "notes_on_the_results": {"notes": ["Elastic constants in GPa (atoms relaxed under strains of about 2%): C₁₁ = 58.8, C₁₂ = 33.0, C₄₄ = 26.2.", "A polycrystal, by Hill's mean: bulk modulus 41.6 GPa, shear modulus 19.7 GPa, Young's modulus 51.0 GPa, Poisson's ratio 0.30."]}, "run_times": {"this_calculation": ["The learned potential PET-OMat, finite-difference Hessian to precondition DFT's relaxation, 2 runs (2 atoms): 9 to 10 s each on 4 vCPUs (AMD EPYC).", "VASP, vdW-DF-cx relaxation in a fixed cell for the elastic constants, 2 runs (2 atoms, 18×18×18 k-mesh, 2 steps): 4.0 to 4.7 min each on 16 vCPUs (AMD EPYC).", "Together these used 2.3 vCPU-hours."]}}